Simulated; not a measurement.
{"material": "Mo(110) on B-ended MgB₂(0001) (aluminium diboride structure)", "family": "metal films on ceramics with which they would react", "design": {"metal": "Mo(110)", "substrate": "MgB2(0001):B"}, "interface": "Mo(110) on B-ended MgB₂(0001) (aluminium diboride structure)", "metal_structure": "bcc", "model": "A clean film on a clean face, at 0 K. It is strained to a common cell with at least six of its atoms to a layer, and never to a smaller one or a multiple of that, even where the two lattices match, so it usually meets the face at many different sites. The work of adhesion is the work to part them, or twice the metal's surface energy if that is less. The contact angle follows from it by the Young–Dupré equation.", "method": "r²SCAN+rVV10 with PAW at 450 eV, in the DFT code. The learned potential PET-MAD searched for the face's reconstruction and the film's placing, and DFT relaxed the lowest that it found, with the ceramic's lower half held and the film's outer layers rigid. There is no dipole correction. Each material's crystal and surface energy, and an insulator's band edges, were calculated once beforehand, and aren't among this design's timed runs.", "check_against_measurements": {"summary": "This method failed its check. On 45 pairs that would react, changes in the work of adhesion were 1.3 J/m² from those of liquid drops, mostly read at second hand, where 0.45 was allowed and predicting none gives 0.94. Under half of the large changes had the right sign. The drops' works were divided by 0.78, for temperature. A real drop lies on the products of its reaction, while this film lies on the unreacted crystal. The angle was not scored, and the height and any barrier are unchecked.", "properties": {}}, "warnings": ["This face's ending names its highest atoms, or an ionic crystal's highest cation, which needn't make up its whole outer plane."], "work_of_adhesion_J_per_m2": 6.03, "work_to_part_J_per_m2": 6.03, "work_to_part_before_sides_relax_J_per_m2": 6.56, "work_to_part_by_PET_MAD_J_per_m2": 5.78, "given_back_as_sides_relax_J_per_m2": {"film": 0.13, "ceramic": 0.4}, "contact_angle_degrees": 38, "metal_surface_energy_J_per_m2": 3.37, "ceramic_surface_energy_mean_of_both_faces_J_per_m2": 2.31, "first_layer_above_highest_ceramic_atom_angstrom": 1.75, "first_layer_to_nearest_ceramic_atom": {"Mo–Mg": {"least_angstrom": 3.82, "mean_angstrom": 3.9, "film_atoms": 6, "film_atoms_near_the_least": 6, "near_means_within_angstrom": 0.35}, "Mo–B": {"least_angstrom": 2.14, "mean_angstrom": 2.2, "film_atoms": 6, "film_atoms_near_the_least": 6, "near_means_within_angstrom": 0.35}}, "in_the_top_angstrom_of_a_cell_of_the_bare_face": "2 B", "area_angstrom2": 40.7, "film_principal_strains": [-0.0041, -0.0242], "angle_as_laid_between_film_shortest_in_plane_bond_and_face_shortest_repeat_degrees": 19.1, "k_mesh": [5, 3, 1], "crystals": ["MgB₂ is indexed in P6/mmm, with a = 3.067 Å, c = 3.504 Å, as DFT relaxed it. It started from the Crystallography Open Database's entry 1000026, which PET-MAD relaxed first."], "structure_relaxed_by_PET_MAD": {"cell_angstrom": [[-4.601, 2.657, 0.0], [-1.534, -7.97, 0.0], [0.0, 0.0, 28.321]], "elements": ["Mg", "Mg", "Mg", "Mg", "Mg", "B", "B", "B", "B", "B", "B", "B", "B", "B", "B", "Mg", "Mg", "Mg", "Mg", "Mg", "B", "B", "B", "B", "B", "B", "B", "B", "B", "B", "Mg", "Mg", "Mg", "Mg", "Mg", "B", "B", "B", "B", "B", "B", "B", "B", "B", "B", "Mo", "Mo", "Mo", "Mo", "Mo", "Mo", "Mo", "Mo", "Mo", "Mo", "Mo", "Mo", "Mo", "Mo", "Mo", "Mo", "Mo", "Mo", "Mo", "Mo", "Mo", "Mo", "Mo", "Mo"], "positions_angstrom": [[-3.067, -5.312, 5.5], [-1.533, -2.655, 5.5], [-4.601, -2.655, 5.5], [-6.134, -5.312, 5.5], [-3.067, 0.001, 5.5], [-1.536, -6.196, 7.184], [-4.603, -0.883, 7.184], [-3.069, -3.54, 7.184], [-4.603, -6.196, 7.184], [-1.536, -0.883, 7.184], [-4.599, -4.428, 7.185], [-3.065, -1.772, 7.185], [-1.531, -4.428, 7.185], [-3.065, -7.085, 7.185], [-4.599, 0.885, 7.185], [-3.068, -5.313, 8.928], [-1.534, -2.656, 8.928], [-4.601, -2.656, 8.928], [0.0, 0.0, 8.928], [-3.068, -0.0, 8.928], [-1.534, -6.197, 10.656], [-4.606, -0.894, 10.64], [-3.069, -3.544, 10.659], [-3.063, 1.774, 10.63], [-1.53, -0.89, 10.618], [-4.599, -4.431, 10.659], [-3.071, -1.778, 10.63], [-1.533, -4.435, 10.655], [-1.528, 0.889, 10.64], [-4.604, 0.885, 10.618], [-3.053, -5.278, 12.39], [-1.562, -2.637, 12.341], [-4.615, -2.698, 12.386], [-6.107, -5.339, 12.343], [-3.068, -0.004, 12.291], [-1.616, -6.254, 14.302], [-4.604, -0.86, 13.858], [-3.106, -3.466, 14.274], [-4.546, -6.278, 14.067], [-1.523, -0.86, 14.09], [-4.562, -4.517, 14.273], [-3.124, -1.707, 14.063], [-1.451, -4.387, 14.302], [-3.064, -7.124, 13.856], [-4.615, 0.843, 14.095], [-4.966, -3.282, 16.163], [-4.435, -0.698, 15.989], [-5.51, -5.973, 16.042], [-7.299, -2.042, 16.164], [-6.752, 0.649, 16.038], [-7.831, -4.623, 15.986], [-6.379, -4.004, 18.324], [-5.885, -1.326, 18.322], [-5.366, 1.32, 18.32], [-4.098, -5.342, 18.353], [-3.566, -2.644, 18.353], [-3.065, -0.009, 18.329], [-4.985, -3.33, 20.598], [-4.474, -0.673, 20.598], [-5.496, -5.986, 20.598], [-7.286, -2.002, 20.598], [-6.774, 0.655, 20.598], [-7.797, -4.658, 20.598], [-6.391, -3.994, 22.821], [-5.88, -1.337, 22.821], [-5.368, 1.319, 22.821], [-4.09, -5.322, 22.821], [-3.579, -2.666, 22.821], [-3.068, -0.009, 22.821]]}, "structure_relaxed_by_DFT": {"cell_angstrom": [[-4.601, 2.657, 0.0], [-1.534, -7.97, 0.0], [0.0, 0.0, 28.321]], "elements": ["Mg", "Mg", "Mg", "Mg", "Mg", "B", "B", "B", "B", "B", "B", "B", "B", "B", "B", "Mg", "Mg", "Mg", "Mg", "Mg", "B", "B", "B", "B", "B", "B", "B", "B", "B", "B", "Mg", "Mg", "Mg", "Mg", "Mg", "B", "B", "B", "B", "B", "B", "B", "B", "B", "B", "Mo", "Mo", "Mo", "Mo", "Mo", "Mo", "Mo", "Mo", "Mo", "Mo", "Mo", "Mo", "Mo", "Mo", "Mo", "Mo", "Mo", "Mo", "Mo", "Mo", "Mo", "Mo", "Mo", "Mo"], "positions_angstrom": [[-3.067, -5.312, 5.5], [-1.533, -2.655, 5.5], [-4.601, -2.655, 5.5], [-6.134, -5.312, 5.5], [-3.067, 0.001, 5.5], [-1.536, -6.196, 7.184], [-4.603, -0.883, 7.184], [-3.069, -3.54, 7.184], [-4.603, -6.196, 7.184], [-1.536, -0.883, 7.184], [-4.599, -4.428, 7.185], [-3.065, -1.772, 7.185], [-1.531, -4.428, 7.185], [-3.065, -7.085, 7.185], [-4.599, 0.885, 7.185], [-3.068, -5.313, 8.928], [-1.534, -2.656, 8.928], [-4.601, -2.656, 8.928], [0.0, 0.0, 8.928], [-3.068, 0.0, 8.928], [-1.538, -6.202, 10.681], [-4.608, -0.896, 10.657], [-3.07, -3.547, 10.69], [-3.07, 1.769, 10.654], [-1.533, -0.894, 10.643], [-4.6, -4.424, 10.689], [-3.066, -1.77, 10.654], [-1.53, -4.425, 10.681], [-1.527, 0.895, 10.657], [-4.602, 0.893, 10.642], [-3.067, -5.294, 12.426], [-1.546, -2.633, 12.391], [-4.602, -2.678, 12.426], [-6.123, -5.339, 12.392], [-3.068, -0.001, 12.336], [-1.626, -6.246, 14.387], [-4.609, -0.86, 13.949], [-3.11, -3.458, 14.362], [-4.554, -6.278, 14.129], [-1.522, -0.862, 14.159], [-4.561, -4.516, 14.362], [-3.117, -1.696, 14.128], [-1.443, -4.385, 14.387], [-3.062, -7.114, 13.949], [-4.615, 0.857, 14.16], [-4.968, -3.272, 16.22], [-4.428, -0.685, 16.069], [-5.518, -5.974, 16.108], [-7.303, -2.047, 16.219], [-6.753, 0.655, 16.107], [-7.843, -4.634, 16.07], [-6.387, -3.992, 18.394], [-5.884, -1.327, 18.394], [-5.368, 1.325, 18.381], [-4.1, -5.321, 18.409], [-3.57, -2.655, 18.41], [-3.068, -0.003, 18.413], [-4.985, -3.324, 20.652], [-4.474, -0.668, 20.652], [-5.497, -5.981, 20.652], [-7.286, -1.996, 20.652], [-6.775, 0.661, 20.652], [-7.797, -4.652, 20.652], [-6.391, -3.988, 22.875], [-5.88, -1.332, 22.875], [-5.369, 1.325, 22.875], [-4.091, -5.316, 22.875], [-3.579, -2.66, 22.875], [-3.068, -0.003, 22.875]]}, "notes_on_the_results": {"warnings": ["The ceramic's top, from which the height is taken, is at its highest B, and 0.26 Å above the bare face's. Of the atoms in its outer 1 Å, 4 of 10 B have risen by 0.24 to 0.26 Å and 2 of 10 B have sunk by 0.18 Å. The rest have kept their heights within 0.1 Å.", "The ceramic itself would cleave for less than the work of adhesion, at 4.62 J/m².", "By PET-MAD's energies of known phases, these two would react, by 0.31 eV an atom. This is their contact before any new phase has grown."]}, "run_times": ["search of a film's placings with PET-MAD (69 atoms): 59 s on 16 vCPUs (AMD EPYC).", "r²SCAN+rVV10 relaxation of a slab, 5 runs (24 to 69 atoms): 16 to 193 s each on 16 vCPUs (AMD EPYC, Intel Xeon)."]}